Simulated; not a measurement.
{"formula": "TiMnP", "space_group": "P-62m", "property": "plasma frequency and Fermi velocity", "method": {"name": "r²SCAN", "program": "The DFT code and BoltzTraP2 26.3.1", "known_error": "In our tests on 28 metals, its plasma frequencies missed the measured ones by 13% in the median and were mostly too high, most of all in the magnets Fe and FeSn, at 1.7 and 2.6 times the measured."}, "notes": ["BoltzTraP2 interpolated the bands from 690 irreducible k-points. The sums over the Fermi surface are at 300 K, without spin–orbit coupling. The plasma frequency is Drude's, unscreened. All electrons are taken to have one mean free path λ, which isn't calculated. Correlations that make electrons heavier are left out.", "These are the figures of the magnetic order that is given, and can change much with that order.", "The remaining notes are on the crystal's structure and ground state.", "r²SCAN can give a metal moments that are too large, or that the real one lacks, and can choose the wrong order."], "caution": "The crystal's structure or ground state is in some doubt; see the notes after the results.", "values": {"plasma_frequency_eV": 2.24, "rms_fermi_velocity_1e5_m_per_s": 2.33, "resistivity_times_mean_free_path_1e-16_ohm_m2": 24.7, "lowest_plasma_frequency_eV": 1.99, "highest_plasma_frequency_eV": 2.66, "resistivity_times_mean_free_path_along_best_axis_1e-16_ohm_m2": 17.9, "resistivity_times_mean_free_path_along_worst_axis_1e-16_ohm_m2": 30.5, "spin_polarisation_of_current_percent": -34}, "structure": {"cell": {"a": 6.261, "c": 3.424}, "sites": [["Ti", "3f", 0.411, 0, 0], ["Mn", "3g", 0.7501, 0, 0.5], ["P", "1a", 0, 0, 0], ["P", "2d", "1/3", "2/3", 0.5]], "relaxed_in": "r²SCAN", "starting_structure": "a calculated one from the Materials Project"}, "ground_state": {"method": "r²SCAN", "program": "dft", "energy_above_hull_meV_per_atom": 34, "magnetic_order": "ferrimagnetic"}, "notes_on_the_results": {"notes": ["The plasma frequency is 1.99 eV in the ab plane and 2.66 along c, with a root mean square of 2.24.", "The resistivity times λ is 30.5 × 10⁻¹⁶ Ω m² in the ab plane and 17.9 along c, with a harmonic mean of 24.7.", "The mean plasma frequency is 1.28 eV for the majority spin and 1.84 eV for the minority spin, which add in squares. In these sums the two spins have 0.21 and 0.25 states per eV and atom, with root-mean-square velocities of 1.98 and 2.59 × 10⁵ m/s. With one relaxation time, the current's spin polarisation is 34%, in favour of the minority spin.", "The remaining notes are on the crystal's structure and ground state.", "The crystal lies 34 meV per atom above another structure of this formula, one built by analogy with a form of TiVP, in space group Pnma.", "A non-collinear magnetic order, of which none was calculated, is likely to be lower.", "In its magnetic order, a distortion shifts atoms by up to 0.01 Å, which is averaged out in the structure that is given."]}, "run_times": {"this_property": ["r²SCAN single point with band energies, 5 runs (9 atoms, 896 k-points, spin-polarised): from 20 s (bands at 296 k-points) to 45 s (bands at 690 k-points) on 16 vCPUs (AMD EPYC), summing to 2.7 min.", "BoltzTraP2, band interpolation and Boltzmann transport, 3 runs (9 atoms, 11 bands): from 5 s (112 irreducible k-points) to 6 s (690 irreducible k-points) on 4 vCPUs, summing to 17 s.", "Together these used 44 vCPU-minutes."]}}